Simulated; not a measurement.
{"formula": "TaW3", "space_group": "Cmcm", "property": "shifts of the vibrations at Γ with pressure", "method": {"name": "harmonic modes at Γ, from force constants by perturbation theory in r²SCAN, in cells with 2% less and more volume, with the shape and atoms relaxed", "program": "The DFT code, with our own scripts for the modes and their slopes", "known_error": "In our only test on a metal, Sb, the slope was nearly twice the measured one, while in 14 insulators without moments, half of 62 measured slopes, all under 10 cm⁻¹ per GPa, were met within 0.4."}, "notes": ["A Grüneisen parameter is −d ln ν/d ln V, and a slope is that times the frequency over the bulk modulus, both at zero pressure and 0 K.", "In our tests, two codes' Grüneisen parameters differed by up to 0.15 for lines above 170 cm⁻¹, and mostly by up to 0.4 for those from 90 to 150, and none under 90 was compared. For a line near 90 cm⁻¹ that pressure softens fast, they were −5.9 and −4.4.", "In our tests on 20 non-magnetic metals in r²SCAN, 1.5 times the k-points along each axis changed the highest line's Grüneisen parameter by 3% or less in 18, and by 10 and 14% in the other two.", "The k-points can move a metal's low modes far: in our tests a denser mesh raised one by half in one metal, and made a large imaginary one real in another.", "The values leave out spin–orbit coupling."], "caution": "Some of these results are doubtful; see the notes after them.", "structure": {"cell": {"a": 6.389, "b": 9.036, "c": 4.521}, "sites": [["Ta", "4c", 0, 0.1243, 0.25], ["W", "4c", 0, 0.6257, 0.25], ["W", "8g", 0.2473, 0.3749, 0.25]], "relaxed_in": "r²SCAN", "starting_structure": "a calculated one from the Alexandria database"}, "values": {"highest_mode_slope_cm-1_per_GPa": 1.5, "highest_mode_gruneisen_parameter": 2.02, "least_gruneisen_parameter_of_modes_from_50_cm-1": 1.0, "modes": [{"frequency_cm-1": 142, "symmetry": "B1g", "allowed_in": "Raman", "gruneisen_parameter": 1.9, "slope_cm-1_per_GPa": 0.9, "kinetic_energy_and_motion": "W 67%, Ta 33%"}, {"frequency_cm-1": 149, "symmetry": "Ag", "allowed_in": "Raman", "gruneisen_parameter": 1.1, "slope_cm-1_per_GPa": 0.6, "kinetic_energy_and_motion": "Ta 54%, W 46%"}, {"frequency_cm-1": 150, "symmetry": "B2u", "allowed_in": "infrared", "gruneisen_parameter": 1.2, "slope_cm-1_per_GPa": 0.6, "kinetic_energy_and_motion": "W 70%, Ta 30%"}, {"frequency_cm-1": 151, "symmetry": "B3g", "allowed_in": "Raman", "gruneisen_parameter": 1.1, "slope_cm-1_per_GPa": 0.6, "kinetic_energy_and_motion": "W 68%, Ta 32%"}, {"frequency_cm-1": 151, "symmetry": "B3u", "allowed_in": "infrared", "gruneisen_parameter": 1.3, "slope_cm-1_per_GPa": 0.7, "kinetic_energy_and_motion": "W 85%, Ta 15%"}, {"frequency_cm-1": 153, "symmetry": "Ag", "allowed_in": "Raman", "gruneisen_parameter": 1.0, "slope_cm-1_per_GPa": 0.5, "kinetic_energy_and_motion": "W 100%"}, {"frequency_cm-1": 158, "symmetry": "B1g", "allowed_in": "Raman", "gruneisen_parameter": 1.5, "slope_cm-1_per_GPa": 0.8, "kinetic_energy_and_motion": "W 82%, Ta 18%"}, {"frequency_cm-1": 162, "symmetry": "B1u", "allowed_in": "infrared", "gruneisen_parameter": 1.7, "slope_cm-1_per_GPa": 0.9, "kinetic_energy_and_motion": "W 60%, Ta 40%"}, {"frequency_cm-1": 162, "symmetry": "B3g", "allowed_in": "Raman", "gruneisen_parameter": 1.7, "slope_cm-1_per_GPa": 0.9, "kinetic_energy_and_motion": "W 66%, Ta 34%"}, {"frequency_cm-1": 163, "symmetry": "Au", "allowed_in": "neither Raman nor infrared", "gruneisen_parameter": 1.7, "slope_cm-1_per_GPa": 0.9, "kinetic_energy_and_motion": "W 100%"}, {"frequency_cm-1": 163, "symmetry": "B1g", "allowed_in": "Raman", "gruneisen_parameter": 1.5, "slope_cm-1_per_GPa": 0.8, "kinetic_energy_and_motion": "W 98%"}, {"frequency_cm-1": 163, "symmetry": "B2g", "allowed_in": "Raman", "gruneisen_parameter": 1.7, "slope_cm-1_per_GPa": 0.9, "kinetic_energy_and_motion": "W 100%"}, {"frequency_cm-1": 190, "symmetry": "B2u", "allowed_in": "infrared", "gruneisen_parameter": 2.14, "slope_cm-1_per_GPa": 1.4, "kinetic_energy_and_motion": "W 100%"}, {"frequency_cm-1": 192, "symmetry": "B3u", "allowed_in": "infrared", "gruneisen_parameter": 2.1, "slope_cm-1_per_GPa": 1.4, "kinetic_energy_and_motion": "W 94%"}, {"frequency_cm-1": 193, "symmetry": "Ag", "allowed_in": "Raman", "gruneisen_parameter": 2.26, "slope_cm-1_per_GPa": 1.5, "kinetic_energy_and_motion": "W 98%"}, {"frequency_cm-1": 201, "symmetry": "B1g", "allowed_in": "Raman", "gruneisen_parameter": 2.0, "slope_cm-1_per_GPa": 1.4, "kinetic_energy_and_motion": "W 53%, Ta 47%"}, {"frequency_cm-1": 209, "symmetry": "B1u", "allowed_in": "infrared", "gruneisen_parameter": 1.66, "slope_cm-1_per_GPa": 1.2, "kinetic_energy_and_motion": "W 64%, Ta 36%"}, {"frequency_cm-1": 211, "symmetry": "B3u", "allowed_in": "infrared", "gruneisen_parameter": 1.7, "slope_cm-1_per_GPa": 1.2, "kinetic_energy_and_motion": "Ta 54%, W 46%"}, {"frequency_cm-1": 211, "symmetry": "B2u", "allowed_in": "infrared", "gruneisen_parameter": 1.69, "slope_cm-1_per_GPa": 1.2, "kinetic_energy_and_motion": "W 55%, Ta 45%"}, {"frequency_cm-1": 212, "symmetry": "B3g", "allowed_in": "Raman", "gruneisen_parameter": 2.27, "slope_cm-1_per_GPa": 1.6, "kinetic_energy_and_motion": "W 66%, Ta 34%"}, {"frequency_cm-1": 216, "symmetry": "Ag", "allowed_in": "Raman", "gruneisen_parameter": 2.02, "slope_cm-1_per_GPa": 1.5, "kinetic_energy_and_motion": "W 56%, Ta 44%"}], "bulk_modulus_GPa": 290, "percent_change_of_axes_for_1_percent_of_volume": {"a": 0.35, "b": 0.34, "c": 0.31}}, "ground_state": {"method": "r²SCAN", "program": "dft", "energy_above_hull_meV_per_atom": 8, "magnetic_order": "none"}, "notes_on_the_results": {"notes": ["If it's really a metal, free electrons largely hide the infrared lines.", "A separate calculation of its harmonic spectrum, by frozen waves, found no imaginary mode at its own wavevectors."]}, "run_times": {"this_property": ["r²SCAN relaxation in a fixed cell, 6 runs (8 atoms, 672 k-points): from 7 s (1 step) to 15 s (4 steps) on 16 vCPUs (AMD EPYC), summing to 68 s.", "r²SCAN DFPT Γ-point phonons with their ground state, 3 runs (8 atoms, 672 k-points): 7.7 to 8.8 min each on 16 vCPUs (AMD EPYC), summing to 25 min.", "Together these used 7.0 vCPU-hours."]}}